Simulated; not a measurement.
{"property": "core-level binding energies and their shifts (XPS)", "surface": "bare Cu(111)", "species": "SiBr4 (silicon tetrabromide), after a reaction on the surface. It is split into Br3Si (bonded to the surface's Cu) and Br (bonded to the surface's Cu). Within the adsorbate 1 Br–Si bond opened.", "structure_from": "r²SCAN+rVV10 in our DFT code relaxed it, after a search with a learned potential. That search was for the whole adsorbate and met this product on the way, so other products may lie lower, and the barrier to it wasn't calculated. In that functional it lies at -2.26 eV from the clean slab and the free adsorbate.", "series": ["Core levels of the products of the adsorption of the compounds SiX4 on bare Cu(111), changing the ligands", "Core levels of the products of the adsorption of the compounds MBr4 on bare Cu(111), changing the central atom M", "Core levels of the products of the adsorption of SiBr4 on the close-packed faces of bare metals, changing the metal", "Core levels of the products of the adsorption of SiBr4 on the metals, nitrides and oxides that meet in selective deposition, changing the surface"], "slab": "The slab was cut from the bulk crystal, with 4 atomic layers. The lowest 2 are held at the bulk's places. Here its cell has 64 Cu, Si and 4 Br in all, on 0.88 nm², which makes 1.14 of the added species per nm².", "definition": "A binding energy is the energy that takes one electron out of that atom's core shell, with the other electrons relaxed and the nuclei held, as in the main line of an X-ray photoelectron spectrum (XPS). It counts from the Fermi level. For a shift from a gas, the clean face's work function is added. A shift is this line less the other, so that a positive one is a higher binding energy. Its initial-state part is the change in the depth of the shell's Kohn–Sham level without a hole, and its final-state part is the rest, which is negative where the hole is better screened. Satellites, multiplets and vibrations are left out.", "method": "Plane-wave PAW DFT in VASP 6.6.1, in r²SCAN, RPBE and PBEsol, all on that one structure, with a cutoff of 450 eV, real-space projectors, Gaussian smearing of 0.15 eV, a shifted 4×4 mesh, and the Coulomb kernel cut off across the vacuum. The PAW files are Cu, Si_GW and Br_GW. Each energy is the difference of two self-consistent total energies, with and without the hole (ΔSCF). The hole is spherical and has no spin, and the rest of the core is frozen. The runs have no spin. The electron goes to the Fermi level. Our own classical correction, for a charge and its mirror image with the calculated dipole, takes out the repulsion of the hole's periodic images. Charges are Bader's, from critic2, and count the hole's own. They're only a rough guide to a shift, since a hole makes its atom's basin swell, and the border between two atoms of one element moves easily. So a species' gain of Bader electrons overstates what the hole draws from the slab, most of all where its atom is bonded to the surface. A bond here is a distance within about 0.4 Å of the sum of two covalent radii.", "scale": "The calculation gives only differences, so each functional is made to match one measured line of each element, which no shift depends on: Si 2p3/2 at 107.1 eV in SiH4 gas (our estimate from the 107.3 eV that Ozaki et al., 2016 give for Si 2p, which we take for the doublet's centre); Br 3d5/2 at 77.36 eV in HBr gas (as given by Beach, 1985); Cu 2p3/2 at 932.7 eV from the Fermi level in copper (as given by the X-Ray Data Booklet).", "known_errors": "Our lab check was on faces of metals, clean and with atoms or small molecules. r²SCAN missed 19 measured shifts of the substrate's own top atoms by 0.07 eV on average, or 20% of their mean size (RPBE by 0.06 eV and PBEsol by 0.06 eV), and by 0.1 at most, and had the right sign in 15 of the 15 of 0.2 eV or more. It missed 34 binding energies by 0.20 eV on average, or 0.05% (RPBE by 0.26 eV and PBEsol by 0.27 eV), and by 0.7 at most. In a change of those from one species or surface to another it missed by 0.29 eV, or 23% of the changes' mean size. That met our own marks. It had no case like this one, with such a species on this sort of substrate, so these values' errors may be larger. On the molecules by which we chose the PAW files, r²SCAN's shifts differed on average from those of all-electron PySCF, whose whole core relaxes, by 0.18 eV for Si (7%; 6 molecules; 0.11 eV in the final-state part alone), 0.08 eV for Br (3%; 4 molecules; 0.01 eV in the final-state part alone) and 0.09 eV for Cu (16%; 3 molecules; 0.10 eV in the final-state part alone). In tests on Al, Cu or Ru, a line moved by 0.02 eV on average and 0.07 at most with the holes twice as far apart, at the same coverage (6 holes, in PBEsol); by 0.01 eV on average and 0.02 at most with a finer k-mesh (6 holes, in PBEsol); by 0.04 eV on average and 0.14 at most with a cutoff of 600 eV and exact projectors (6 holes, in r²SCAN). At the top of a tall species the holes' distance moved one by 0.11 eV. No thicker slab of a metal was tested. No shift of a surface species from a free molecule was checked against measurements, and such a one also has the error of the face's vacuum level. The lines are for this coverage, and include the field of the species in the other cells. In three PBEsol tests outside metals, a quarter of the coverage moved a line by 0.14 to 0.37 eV, or 14 to 27% of the species' change to the vacuum level. A line also depends on its structure: bonds 0.02 Å shorter moved one molecule's Hf 4f by 0.22 eV.", "substrate": {"about": "Its own lines are of a hole in a supercell of 64 atoms of the bulk crystal, at the slab's calculated lattice. The scales' crystals have lattices of their own, so even a pure metal's line can differ a little from the one that sets its scale.", "binding_energy_eV": {"Cu 2p3/2": {"r²SCAN": 932.8, "RPBE": 932.81, "PBEsol": 932.81}}, "clean_face's_work_function_eV": {"r²SCAN": 4.85, "RPBE": 4.61, "PBEsol": 4.92}, "work_function_with_the_species_in_r²SCAN_eV": 5.03}, "lines": [{"line": "Si 2p3/2", "atom": "Si1", "which_is": "Si in Br3Si, bonded to 3 Br, and to 3 Cu of the surface", "atoms_like_it_with_itself": 1, "bond_lengths_ang": {"Br": [2.25, 2.32, 2.36], "surface Cu": [2.36, 2.47, 2.57]}, "height_over_the_clean_face's_outermost_heavy_atom_ang": 2.0, "binding_energy_eV": {"r²SCAN": 101.34, "RPBE": 101.27, "PBEsol": 101.33}, "shifts": [{"from": "free SiBr4's Si bonded to 4 Br", "eV": {"r²SCAN": -3.47, "RPBE": -3.45, "PBEsol": -3.23}, "initial-state_part_in_r²SCAN_eV": -0.8, "final-state_part_in_r²SCAN_eV": -2.67}], "in_r²SCAN": {"bader_charge_without_and_with_the_hole_e": [1.54, 0.65], "species'_gain_of_bader_electrons_with_the_hole": 1.02, "correction_for_the_hole's_images_already_included_eV": 0.0}}, {"line": "Br 3d5/2", "atom": "Br2", "which_is": "Br, bonded to 3 Cu of the surface", "atoms_like_it_with_itself": 1, "bond_lengths_ang": {"surface Cu": [2.49, 2.49, 2.52]}, "height_over_the_clean_face's_outermost_heavy_atom_ang": 2.0, "binding_energy_eV": {"r²SCAN": 68.72, "RPBE": 68.82, "PBEsol": 68.8}, "shifts": [{"from": "free SiBr4's Br bonded to Si", "eV": {"r²SCAN": -2.97, "RPBE": -3.01, "PBEsol": -2.8}, "initial-state_part_in_r²SCAN_eV": -0.1, "final-state_part_in_r²SCAN_eV": -2.87}], "in_r²SCAN": {"bader_charge_without_and_with_the_hole_e": [-0.44, 0.03], "species'_gain_of_bader_electrons_with_the_hole": 0.61, "correction_for_the_hole's_images_already_included_eV": -0.01}}, {"line": "Br 3d5/2", "atom": "Br3", "which_is": "Br in Br3Si, bonded to Si, and to Cu of the surface", "atoms_like_it_with_itself": 2, "bond_lengths_ang": {"Si": [2.32], "surface Cu": [2.86]}, "height_over_the_clean_face's_outermost_heavy_atom_ang": 2.8, "binding_energy_eV": {"r²SCAN": 69.05, "RPBE": 69.08, "PBEsol": 69.04}, "shifts": [{"from": "free SiBr4's Br bonded to Si", "eV": {"r²SCAN": -2.65, "RPBE": -2.75, "PBEsol": -2.56}, "initial-state_part_in_r²SCAN_eV": -0.02, "final-state_part_in_r²SCAN_eV": -2.63}], "in_r²SCAN": {"bader_charge_without_and_with_the_hole_e": [-0.59, -0.02], "species'_gain_of_bader_electrons_with_the_hole": 0.64, "range_of_the_like_atoms'_initial-state_shifts_from_this_one_eV": [0.0, 0.14], "correction_for_the_hole's_images_already_included_eV": -0.03}}, {"line": "Br 3d5/2", "atom": "Br4", "which_is": "Br in Br3Si, bonded to Si", "atoms_like_it_with_itself": 1, "bond_lengths_ang": {"Si": [2.25]}, "height_over_the_clean_face's_outermost_heavy_atom_ang": 3.4, "binding_energy_eV": {"r²SCAN": 69.15, "RPBE": 69.17, "PBEsol": 69.12}, "shifts": [{"from": "free SiBr4's Br bonded to Si", "eV": {"r²SCAN": -2.55, "RPBE": -2.66, "PBEsol": -2.48}, "initial-state_part_in_r²SCAN_eV": -0.27, "final-state_part_in_r²SCAN_eV": -2.28}], "in_r²SCAN": {"bader_charge_without_and_with_the_hole_e": [-0.64, -0.02], "species'_gain_of_bader_electrons_with_the_hole": 0.67, "correction_for_the_hole's_images_already_included_eV": -0.05}}, {"line": "Cu 2p3/2", "atom": "Cu5", "which_is": "surface Cu bonded to 9 Cu, and to Br of the species", "atoms_like_it_with_itself": 5, "bond_lengths_ang": {"Cu": "2.49 to 2.58", "species Br": [2.52]}, "height_over_the_clean_face's_outermost_heavy_atom_ang": 0.0, "binding_energy_eV": {"r²SCAN": 932.62, "RPBE": 932.62, "PBEsol": 932.62}, "shifts": [{"from": "the substrate's own line", "eV": {"r²SCAN": -0.18, "RPBE": -0.19, "PBEsol": -0.19}, "initial-state_part_in_r²SCAN_eV": -0.32, "final-state_part_in_r²SCAN_eV": 0.14}], "in_r²SCAN": {"bader_charge_without_and_with_the_hole_e": [0.1, 0.59], "range_of_the_like_atoms'_initial-state_shifts_from_this_one_eV": [-0.1, 0.04], "correction_for_the_hole's_images_already_included_eV": 0.0}}, {"line": "Cu 2p3/2", "atom": "Cu6", "which_is": "surface Cu bonded to 9 Cu, and to Si of the species", "atoms_like_it_with_itself": 3, "bond_lengths_ang": {"Cu": "2.47 to 2.54", "species Si": [2.47]}, "height_over_the_clean_face's_outermost_heavy_atom_ang": 0.0, "binding_energy_eV": {"r²SCAN": 932.95, "RPBE": 932.94, "PBEsol": 932.94}, "shifts": [{"from": "the substrate's own line", "eV": {"r²SCAN": 0.14, "RPBE": 0.13, "PBEsol": 0.13}, "initial-state_part_in_r²SCAN_eV": 0.1, "final-state_part_in_r²SCAN_eV": 0.04}], "in_r²SCAN": {"bader_charge_without_and_with_the_hole_e": [-0.01, 0.48], "range_of_the_like_atoms'_initial-state_shifts_from_this_one_eV": [-0.18, 0.21], "correction_for_the_hole's_images_already_included_eV": 0.0}}], "agreement_of_the_functionals": {"shifts_whose_sign_they_agree_on": 6, "shifts_whose_sign_they_disagree_on": 0, "their_mean_span": "0.14 eV, or 7% of the shifts' mean size"}, "clean_face's_top_atoms'_binding_energies_in_r²SCAN_eV": ["Cu bonded to 9 Cu, 0.0 Å deep: 932.48", "Cu bonded to 12 Cu, 2.0 Å deep: 932.77"], "structure": {"about": "In Å, with z along the outward normal. The atoms with lines are numbered, and the rest of the species and the slab's nearest atoms follow.", "cell_ang": [[10.07, 0.0, 0.0], [-5.035, 8.721, 0.0], [0.0, 0.0, 20.0]], "atoms": ["Si1 0.00 0.00 0.00", "Br2 4.94 -3.08 0.08", "Br3 1.70 -1.33 0.85", "Br4 -0.06 1.74 1.42", "Cu5 4.94 -1.56 -1.92", "Cu6 -1.34 0.62 -1.98", "Br -1.88 -1.26 0.67", "Cu 1.13 0.62 -1.98", "Cu -2.60 1.31 -4.00", "Cu -0.10 2.77 -1.97", "Cu 3.69 -0.88 -3.96", "Cu 3.64 -3.79 -1.92", "Cu 6.23 -3.79 -1.93", "Cu 6.20 -0.88 -3.96", "Cu -0.09 1.33 -4.04", "Cu 3.67 0.61 -1.97", "Cu 6.19 0.62 -1.98", "Cu -2.63 2.76 -1.97", "Cu -1.36 -0.87 -4.01", "Cu -2.59 -1.57 -1.91", "Cu 4.94 -3.04 -3.98", "Cu 2.39 -1.58 -1.91", "Cu -0.10 -1.60 -2.01", "Cu -1.35 3.51 -3.98", "Cu 4.94 1.31 -4.00", "Cu 2.44 -3.04 -3.97", "Cu 1.18 -0.87 -4.01", "Cu 7.45 -3.04 -3.97"]}, "run_times": ["the ground state of a slab in VASP, in PBEsol and then RPBE and then r²SCAN (69 atoms): 1,415 s on 16 vCPUs (AMD EPYC).", "a core hole of a slab in VASP, in PBEsol and then RPBE and then r²SCAN, 6 runs (69 atoms): 1,636 to 2,284 s each on 16 vCPUs (AMD EPYC, Intel Xeon)."]}